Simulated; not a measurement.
{"formula": "Ca3CuIrO6", "space_group": "C2/c", "property": "altermagnetism and spin splitting", "method": {"name": "r²SCAN", "program": "dft", "known_error": "Its classing of a given order agreed with a second analysis for all 137 antiferromagnets in our tests, and r²SCAN overstated the largest splitting by 40% in the one metal that we set against photoemission (Yang et al., arXiv:2405.12575)."}, "notes": ["In the calculated order, spins are opposed in half of the Cu–Ir pairs at 2.84 Å. The real crystal's pattern can be another.", "A mean splitting is over a k-mesh with points where symmetry allows no splitting, which in our tests made it typically 5% too low, and can hide most of a small one.", "The search can miss an order that alternates from cell to cell, which would be no altermagnet. In our tests on 166 altermagnets that such a search had put below all other sorts of order, a missed one cut that lead by over 25% in a quarter of them, and lay below the altermagnet in two.", "The remaining notes are on the crystal's structure and ground state.", "r²SCAN binds monovalent Cu in oxides too weakly against divalent Cu and the metal, by about 0.1 eV for each Cu atom in our test against measurement. So it makes Cu₂O unstable against CuO and Cu, though the real one is stable.", "The ground state's two gaps alone don't show whether spin–orbit coupling has inverted the bands.", "With spin–orbit coupling a gap in r²SCAN is usually too narrow, unless the bands are inverted, so it needn't be nearer the real one than the gap without.", "The magnetic orders were compared without spin–orbit coupling, which is strong on Ir, and can change which is lowest.", "r²SCAN can choose the wrong magnetic order, or give one to a crystal that really has none."], "caution": "The crystal's structure or ground state is in some doubt; see the notes after the results.", "values": {"is_altermagnet": true, "largest_spin_moment_within_a_sphere_μB": 0.6, "wave_type": "d", "mean_splitting_in_the_top_1_eV_of_filled_states_eV": 0.028, "mean_splitting_in_the_bottom_1_eV_of_empty_states_eV": 0.017, "largest_splitting_in_those_filled_states_eV": 0.156, "is_clearly_below_other_sorts_of_order": false, "best_other_order_less_best_altermagnet_meV_per_magnetic_atom": 0.7}, "structure": {"cell": {"a": 8.982, "b": 9.308, "c": 6.458, "beta": 89.89}, "sites": [["Ca", "4e", 0, 0.0994, 0.25], ["Ca", "8f", 0.1887, 0.4228, 0.3775], ["Cu", "4e", 0, 0.6836, 0.25], ["Ir", "4c", 0.25, 0.25, 0], ["O", "8f", 0.054, 0.3481, 0.0426], ["O", "8f", 0.1427, 0.0685, 0.934], ["O", "8f", 0.2154, 0.3183, 0.7055]], "relaxed_in": "r²SCAN", "starting_structure": "a measured one from the Crystallography Open Database"}, "ground_state": {"method": "r²SCAN", "program": "dft", "energy_above_hull_meV_per_atom": 38, "magnetic_order": "antiferromagnetic"}, "notes_on_the_results": {"notes": ["It is an altermagnet, of d-wave type. No translation or inversion takes one spin's atoms to the other's, but a glide reflection does. So the two spins' bands are split, with a sign that changes across two surfaces through Γ. Of the orders that were searched, the best that isn't an altermagnet lies within 1 meV per magnetic atom of it, which is too close to rank. That compares the best order of each sort on the structure and k-points of the search's rougher runs, and so leaves out what each gains by relaxing.", "The splittings leave out spin–orbit coupling, and are between each band and the same band of the other spin at its k-point. The largest splitting found in the top 1 eV of the filled states is 0.16 eV, between −0.92 and −0.76 eV from the valence top, at a point near k = (0.33, 0.6, −0.29). Bands are paired in order of energy, which understates a splitting where they cross. Here k is in the reciprocal axes of the conventional cell. Spin–orbit coupling can quench or turn the moments of Ir, so the real order is unsure.", "The remaining notes are on the crystal's structure and ground state.", "Without a U, the gap in r²SCAN of a compound with moments on an open d shell can be several times too narrow."]}}